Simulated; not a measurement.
{"formula": "C9H12ClN", "space_group": "P-1", "property": "refractive index and optical absorption", "method": {"name": "r²SCAN+rVV10 by independent particles, moved to HSE06's gap, without excitons, local fields, phonons or spin–orbit coupling", "program": "dft", "known_error": "In our tests on three crystals of molecules or rare-gas atoms the refractive index was 6 to 9% too high, partly because their relaxed cells are denser than the measured ones."}, "notes": ["Local fields, which are strong in a molecule or a molecular ion, would lower the index most along its bonds, and can halve the birefringence.", "The onsets rest on HSE06's gap, which is too narrow in such crystals, and leave out excitons, which lower a real edge and so take back much of that error, or reverse it. In our two tests, that gap lay 0.3 and 0.4 eV above the measured edge of absorption.", "Coordinates of k are in the reciprocal axes of the conventional cell.", "The remaining notes are on the crystal's structure and ground state.", "In a crystal of molecules, the gap in r²SCAN+rVV10 was typically 35 to 45% narrower than by G₀W₀ in our tests."], "values": {"refractive_index_at_long_wavelengths": 1.72, "electronic_permittivity": 2.95, "refractive_index_at_589_nm": 1.76, "refractive_index_at_589_nm_by_polarisation": {"at 22° from b": 1.57, "at 7° from c": 1.79, "at 46° from a": 1.89}, "birefringence_at_long_wavelengths": 0.288, "birefringence_at_589_nm": 0.321, "abbe_number": 26, "onset_of_direct_absorption_at_1_per_μm_eV": 3.96, "onset_above_band_gap_eV": 0.04, "onset_of_direct_absorption_at_10_per_μm_eV": 4.18, "direct_absorption_at_589_nm_per_μm": 0, "efficiency_of_an_ideal_solar_cell_0.5_μm_thick_by_direct_absorption_percent": 0.0}, "structure": {"cell": {"a": 6.861, "b": 7.418, "c": 9.335, "alpha": 87.4, "beta": 83.05, "gamma": 67.58}, "sites": [["C", "2i", 0.0019, 0.2215, 0.3529], ["C", "2i", 0.1628, 0.0831, 0.124], ["C", "2i", 0.1782, 0.6305, 0.5592], ["C", "2i", 0.1791, 0.0948, 0.414], ["C", "2i", 0.186, 0.6578, 0.8634], ["C", "2i", 0.3418, 0.9597, 0.1812], ["C", "2i", 0.3501, 0.965, 0.3288], ["C", "2i", 0.3741, 0.714, 0.8299], ["C", "2i", 0.4282, 0.4166, 0.1876], ["H", "2i", 0.1319, 0.6713, 0.9792], ["H", "2i", 0.1465, 0.6451, 0.4467], ["H", "2i", 0.1453, 0.0916, 0.0095], ["H", "2i", 0.1785, 0.1056, 0.5298], ["H", "2i", 0.1951, 0.4841, 0.5981], ["H", "2i", 0.2188, 0.508, 0.8316], ["H", "2i", 0.3276, 0.6473, 0.5685], ["H", "2i", 0.2926, 0.3745, 0.2055], ["H", "2i", 0.3402, 0.8698, 0.8236], ["H", "2i", 0.3918, 0.5724, 0.1843], ["H", "2i", 0.4738, 0.8621, 0.111], ["H", "2i", 0.4918, 0.8699, 0.3746], ["N", "2i", -0.0009, 0.2118, 0.2082], ["Cl", "2i", 0.1005, 0.2349, 0.7753]], "relaxed_in": "r²SCAN+rVV10", "starting_structure": "a measured one from the Crystallography Open Database"}, "ground_state": {"method": "r²SCAN+rVV10", "program": "dft", "energy_above_hull_meV_per_atom": 194, "magnetic_order": "none"}, "notes_on_the_results": {"notes": ["Every transition is moved up by 0.92 eV, which makes the least direct gap 3.95 eV, as in HSE06. The band gap in HSE06 is 3.91 eV, and without phonons nothing is absorbed between the two.", "The transition across r²SCAN+rVV10's least direct gap, at a point near k = (0.22, 0.29, 0.22), is weak: its Kane energy 2|p|²/m is 0.07 eV, as a mean over polarisations. The first transition at that point whose mean Kane energy is 1 eV or more lies 1.33 eV higher.", "The polarisations' onsets lie close together: their spread, from where one reaches 1 per μm to where all do, is 0.04 eV.", "Up to 11 eV, the mean ε₂, smoothed by 0.1 eV, has 5 peaks, of which the lowest in energy and the most prominent are 0.68 at 4.2 eV, 2.2 at 5.3 eV, 4.8 at 6.3 eV and 2.4 at 6.9 eV."]}, "run_times": {"this_property": ["HSE06 single point with band energies (46 atoms, 24 k-points, bands at 8 k-points): 24 s on 32 vCPUs (Intel Xeon).", "r²SCAN+rVV10 single point with independent-particle optics (46 atoms, 48 k-points, 168 bands, k·p interpolation between the k-points): 29 s on 16 vCPUs (AMD EPYC).", "r²SCAN+rVV10 single point with independent-particle optics (46 atoms, 48 k-points, 1 k-point for the optics, 64 empty bands): 22 s on 16 vCPUs (AMD EPYC).", "Together these used 26 vCPU-minutes."]}}